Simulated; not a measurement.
{"formula": "KLiTcCl6", "space_group": "P-31c", "property": "magnetic ordering temperature, exchange couplings and magnons", "method": {"name": "r²SCAN+rVV10 fit to collinear orders' energies, with a classical Monte Carlo", "program": "The DFT code and UppASD 6.0.2", "known_error": "On insulators in our tests, it came within a quarter of the measured ordering temperature for 8 of 17, and was mostly too high."}, "notes": ["These values belong to the calculated collinear order, which may well not be the real one, and another order would have others.", "The couplings are from the energies of collinear orders, with the relaxed crystal held. 9 runs were made, in cells of up to 36 atoms. The k-meshes have 12 to 32 points.", "The model leaves out anisotropy, which can hold a collinear order against a small gain.", "The Curie–Weiss temperature is much rougher than an ordering temperature, and can have the wrong sign where couplings compete.", "A coupling's neighbours are the number of such pairs that an atom of its first site has, on average.", "With the same couplings, quantum spins S would have mean-field and Curie–Weiss temperatures (S + 1)/S times as large as these classical ones.", "The remaining notes are on the crystal's structure and ground state.", "Without a U, the gap in r²SCAN+rVV10 of a compound with moments on an open d shell can be several times too narrow.", "r²SCAN+rVV10 can choose the wrong magnetic order, or give one to a crystal that really has none."], "caution": "Some of these results are doubtful; see the notes after them.", "structure": {"cell": {"a": 6.355, "c": 13.505}, "sites": [["K", "2b", 0, 0, 0], ["Li", "2c", "1/3", "2/3", 0.25], ["Tc", "2d", "2/3", "1/3", 0.25], ["Cl", "12i", 0.0196, 0.375, 0.6488]], "relaxed_in": "r²SCAN+rVV10", "starting_structure": "a calculated one from the Alexandria database"}, "values": {"neel_temperature_K": null, "mean_field_temperature_K": null, "curie_weiss_temperature_K": -17, "model_keeps_the_order": false, "magnon_bandwidth_meV": null, "mean_spins_with_what_they_induce_μB": {"Tc": 3.0}, "chief_couplings": [{"pair": "Tc–Tc", "distance_Å": 6.35, "neighbours": 6, "spins": "67% opposed", "J_meV": -0.61}, {"pair": "Tc–Tc", "distance_Å": 7.68, "neighbours": 6, "spins": "67% opposed", "J_meV": -0.11}]}, "ground_state": {"method": "r²SCAN+rVV10", "program": "dft", "energy_above_hull_meV_per_atom": 40, "magnetic_order": "antiferromagnetic"}, "notes_on_the_results": {"notes": ["They are fitted to E = −Σ J e·e over pairs of unit vectors, so a positive J favours parallel spins. There are 2 couplings, out to 7.7 Å, which take in those of longer bonds. The fit misses the energies by 0.04 meV per spin, where those energies span 2.8 meV per spin. So large a misfit could hide weak couplings that matter, so the results are rough.", "All of one atom's couplings add up to: Tc +1.43 meV. In such a sum each counts as positive where it favours this order. In the model, parallel spins lie 2.9 meV per spin above this order, with the structure held.", "Cooled in UppASD, the model ends in a spiral or canted state, 0.20 meV per spin below this order. That gain is 22.2% of the cooled state's energy. In that state the Tc–Tc pairs at 6.35 Å that are parallel in this order have a mean cosine of −0.50, and the Tc–Tc pairs at 6.35 Å that are opposed in this order have a mean cosine of −0.49.", "In a classical Monte Carlo (UppASD) the cooled state orders at 2.4 K, against 7.0 K in mean field. Since that state isn't the collinear order that was calculated, neither of its temperatures is given as a value. Many other orders have almost the same energy, and the order in which the simulated sample began may only be frozen in, so the Monte Carlo's figure is an upper bound."]}, "run_times": {"this_property": ["r²SCAN+rVV10 single point, 7 runs (36 atoms, spin-polarised): from 10 s to 31 s (both of those: 12 k-points) on 16 vCPUs, summing to 2.2 min.", "r²SCAN+rVV10 single point, 2 runs (18 atoms, 32 k-points, spin-polarised): 24 to 30 s each on 4 vCPUs (Intel Xeon).", "UppASD, classical Heisenberg Monte Carlo temperature scan with the model's ground state (4 spins and 24 couplings per cell, supercells of some thousands of spins): 70 s on 16 vCPUs (Intel Xeon).", "Together these used 57 vCPU-minutes."]}}